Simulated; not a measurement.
{"formula": "CoNiCuGe", "space_group": "F-43m", "property": "optical response and colour of a metal", "method": {"name": "r²SCAN", "program": "dft", "known_error": "In our tests on 21 metals, its reflectance near 633 nm missed the measured one by 4 percentage points in the median, but by 19 to 28 in copper, TiN and AuAl₂, and in an earlier test by 38 in VN."}, "notes": ["The spectrum is that of independent particles, without local fields or spin–orbit coupling. The free electrons' damping isn't calculated, but taken as 0.1 eV. The transitions between bands are smeared by 0.1 eV, and their lifetimes, which would smooth peaks and dips, are left out.", "A reflectance is a flat surface's at normal incidence, and the colour is that of its mirror reflection in daylight. They and ε are means over polarisations. The film is free-standing and has that mean ε, and the sunlight is AM1.5G. The sphere is far smaller than the wavelength, and a value for a range is a mean over photon energy.", "The lowest plasmon is taken as the first energy at which ε₁ rises through zero with an ε₂ under 2, or under 5 if that zero is sharp. The strongest peak of energy loss can lie far higher. Over 8 eV ε₁ often grazes zero, so the plasmon can be many eV wide, and another zero could have counted. Its energy hasn't been tested against measurement.", "The remaining notes are on the crystal's structure and ground state.", "r²SCAN puts the magnetic metals Cr, Fe and Co too low in energy beside many of their compounds, so one that has been made can seem unstable, most of all where that element is among its competing phases.", "r²SCAN can give a metal moments that are too large, or that the real one lacks, and can choose the wrong order."], "caution": "Some of these results are doubtful; see the notes after them.", "structure": {"cell": {"a": 5.679}, "sites": [["Co", "4a", 0, 0, 0], ["Ni", "4b", 0.5, 0.5, 0.5], ["Cu", "4c", 0.25, 0.25, 0.25], ["Ge", "4d", 0.75, 0.75, 0.75]], "relaxed_in": "r²SCAN", "starting_structure": "a calculated one from the Open Quantum Materials Database"}, "values": {"unscreened_plasma_energy_of_free_electrons_eV": 4.9, "polarisation_of_plasmon_and_onset": "in the direction in which the crystal conducts best", "lowest_plasmon_eV": 16.38, "interband_onset_eV": null, "reflectance_percent": {"450 nm": 41, "550 nm": 54, "633 nm": 55, "650 nm": 57}, "permittivity_at_633_nm": {"ε1": -4.8, "ε2": 15}, "interband_ε2": {"0.5 eV": 25, "0.75 eV": 23, "1 eV": 30, "1.25 eV": 34, "1.5 eV": 29, "2 eV": 14, "3 eV": 9.2, "5 eV": 8.5}, "plasmonic_quality_−ε1/ε2_at_633_nm": 0.33, "colour_CIELAB": {"L*": 78, "a*": -3, "b*": 12, "C*": 12}, "sunlight_absorbed_by_an_opaque_piece_percent": 41, "daylight_through_a_10_nm_film_percent": 31, "width_of_hyperbolic_range_eV": null, "absorption_of_a_small_sphere_in_water_um2_per_um3": {"400 to 700 nm": 21, "700 to 1350 nm": 5.1}, "mean_interband_ε2_from_800_to_2500_nm": 28}, "ground_state": {"method": "r²SCAN", "program": "dft", "energy_above_hull_meV_per_atom": 50, "magnetic_order": "antiferromagnetic"}, "notes_on_the_results": {"notes": ["The free electrons' plasma energy is 4.90 eV (5.4 along a, 5.4 along b and 3.8 along c). The plasmon is given for light polarised in the direction in which the crystal conducts best. That polarisation's ε₁ first rises through zero at 2.76 eV, but with an ε₂ of 9.0 that is too damped to count as a plasmon. The lowest zero that is sharp, or has little loss, is the plasmon at 16.38 eV.", "Up to 8 eV, the mean ε₂ of the transitions between bands has local peaks of 34 at 1.2 eV and 9.7 at 5.6 eV. For light polarised in the direction in which the crystal conducts best, the ε₂ of the transitions between bands is already over 1 at 0.3 eV, the lowest energy that is looked at, so no onset is given. A clear window, in which it stays under 1 just above the plasmon, is looked for only where the plasmon lies under 5 eV.", "At 633 nm, by axis, ε is −9.5 + 17i along c, −2.4 + 13i along b and −2.4 + 13i along a. Depending on the polarisation, the reflectance runs from 51 to 64%, a contrast of 13 points.", "The absorption of a small sphere of it in water has no strong, clear peak between 0.5 and 5 eV. The sphere's plasmon needs ε₁ near −3.5 and a small ε₂.", "From 0.77 eV to 1.40 eV, ε₁ is negative for one polarisation and positive for another, and that is the widest of several such stretches. But to count as hyperbolic it has to be larger in size than ε₂ in both, and no such range is 0.05 eV wide. Within that stretch it comes nearest at 0.93 eV, where ε is −9.1 + 28i along a and 10 + 34i along c.", "r²SCAN puts the filled d bands of Cu too high, so any transitions from them begin too low, in a true metal by some tenths of an eV. These are the figures of the magnetic order that is given, and can change much with that order. The plasma energy and colour can be far off if the moments are false. Its magnetic order, with its orbitals, has less symmetry than the structure, and so adds to any difference between polarisations. Domains, or warmth, would average that part out.", "The order of its spins splits polarisations that the structure makes alike, so its contrast between polarisations and any hyperbolic range may owe something to that order, and aren't given as values."]}, "run_times": {"this_property": ["r²SCAN single point with independent-particle optics (8 atoms, 864 k-points, 121 bands, k·p interpolation between the k-points, spin-polarised): 2.9 min on 4 vCPUs (AMD EPYC)."]}}